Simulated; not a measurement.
{"formula": "LaGdO2I2", "space_group": "P4mm", "property": "Bader charges", "method": {"name": "r²SCAN+rVV10, with Bader's analysis of the density", "program": "our DFT code", "known_error": "In our tests on over 100 crystals, our DFT code's and VASP's mean charges of an element differed by 0.01 e in the median, and by about 0.3 e at most, in perchlorates, where our DFT code's match a calculation with all the electrons."}, "notes": ["A Bader charge is not an oxidation state: in a salt it's usually smaller, and in an alloy it also counts how the atoms share the space.", "Our own script averages the atoms' charges, and gives any maximum of the density on a bond between two like atoms of a non-metal or metalloid to those atoms.", "The values leave out spin–orbit coupling.", "The remaining notes are on the crystal's structure and ground state.", "The gap in r²SCAN+rVV10 is typically 20 to 30% too narrow, by our tests.", "With spin–orbit coupling a gap in r²SCAN+rVV10 is usually too narrow, so it needn't be nearer the real one than the gap without.", "r²SCAN+rVV10 can choose the wrong magnetic order, or give one to a crystal that really has none."], "values": {"mean_charges_e": {"La": 2.04, "Gd": 2.08, "O": -1.36, "I": -0.7}, "mean_basin_volumes_Å3": {"La": 19.6, "Gd": 16.3, "O": 13.0, "I": 44.6}}, "structure": {"cell": {"a": 4.054, "c": 9.202}, "sites": [["La", "1a", 0, 0, 0], ["Gd", "1b", 0.5, 0.5, 0.2514], ["O", "2c", 0.5, 0, 0.1334], ["I", "1a", 0, 0, 0.4533], ["I", "1b", 0.5, 0.5, 0.7931]], "relaxed_in": "r²SCAN+rVV10", "starting_structure": "a calculated one from the Open Quantum Materials Database"}, "ground_state": {"method": "r²SCAN+rVV10", "program": "our DFT code", "energy_above_hull_meV_per_atom": 13, "magnetic_order": "antiferromagnetic"}, "run_times": {"this_property": ["Our DFT code, r²SCAN+rVV10 single point with Bader charges (12 atoms, 128 k-points, spin-polarised): 2.7 min on 4 vCPUs (Intel Xeon)."]}}